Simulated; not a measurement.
{"material": "amorphous Si₅₆Ca₃₅Al₉ oxynitride with 15% N", "family": "silicate glasses and oxynitrides", "design": {"base": "Si", "second": "Al", "second_percent": 9, "third": "Ca", "third_percent": 35, "fourth": null, "fourth_percent": 0, "nitrogen": 15}, "nominal_atomic_percent": {"Al": 3.61, "Ca": 14.04, "N": 8.98, "O": 50.9, "Si": 22.46}, "method": "One cell of this glass, which learned potentials quenched from the melt and DFT then relaxed. One cell's values scatter about the glass's. Springs kept the hot anions from pairing. So fast a quench leaves more disorder than a real glass has, and the composition may really crystallise or unmix. VASP then calculated the cells in r²SCAN+rVV10 at one k-point, without spin. A cell counts as relaxed if no force is over 0.15 eV/Å. A learned potential proposes how the ions follow a strain or a field, and directions in which it slides are pinned. That can leave one cell's modulus a fifth too high. The moduli are Voigt's averages, an upper bound. Neighbours are counted within 1.32 times the cation's usual distance to its three nearest anions, and their means are over the cations. The mean bond length averages each kind of bond's median. The formation energy is from the elements' crystals and molecules, whose runs had their own cutoff and k-meshes, with no correction. The electrons' responses are plain r²SCAN's. The spectrum is of independent electrons on a finer mesh, with the empty bands raised by HSE06's shift. Tauc's line is fitted where α is 30,000 to 200,000 per cm, and no gap is given where it ends well below the cells' lowest transitions. The index is at 633 nm, from ε∞ in a finite field, with that spectrum's dispersion.", "check_against_measurements": {"summary": "Against measurements on dense films and bulk glasses of oxides and oxynitrides, this method's mean error, and its root-mean-square error in a change, were: density 1% low and 5% (45 cases); Young's modulus 18% low and 21% (29 cases); index 1% high and 3% (34 cases); dielectric constant κ 3% low and 37% (76 cases); Tauc gap 13% low and 23% (31 cases, and 1 with no value). Over amorphous materials of all sorts, they were 1% high and 2% for 50 bond lengths, and 1% high and 13% for 53 coordination numbers. No formation energy or thermal conductivity was compared.", "properties": {"density": {"bar": "met", "least_change_taken_as_resolved": "12%"}, "Young's modulus": {"bar": "missed, with an error in a change of 21% (23% among films), against a bar of 11% and 64% for predicting no change", "least_change_taken_as_resolved": "26%"}, "refractive index": {"bar": "missed, with an error in a change of 4.1% among films, against a bar of 3.5% and 19% for predicting no change", "least_change_taken_as_resolved": "7%"}, "dielectric constant κ": {"bar": "missed, with an error in a change of 37% (45% among films), against a bar of 15% and 90% for predicting no change", "least_change_taken_as_resolved": "45%"}, "Tauc gap": {"bar": "missed, with an error in a change of 23%, against a bar of 9% and 39% for predicting no change", "least_change_taken_as_resolved": "26%"}, "mean bond length": {"bar": "missed, with an error in a change of 2.7% among films, against a bar of 2% and 22% for predicting no change", "least_change_taken_as_resolved": "4%"}, "mean coordination number": {"bar": "missed, with an error in a change of 13% (15% among films), against a bar of 10% and 69% for predicting no change", "least_change_taken_as_resolved": "17%"}}}, "atoms_in_the_cell": {"Al": 3, "Ca": 14, "N": 9, "O": 51, "Si": 23}, "density_g_per_cm3": 2.765, "youngs_modulus_gpa": 95.003, "mean_coordination": 4.75, "mean_bond_length_angstrom": 2.012, "formation_energy_ev_per_atom": -2.846, "static_dielectric_constant": 8.426, "refractive_index": 1.674, "tauc_gap_ev": 5.588, "bulk_modulus_gpa": 71.103, "shear_modulus_gpa": 37.189, "electronic_dielectric_constant": 2.749, "hse06_gap_between_levels_at_gamma_ev": 4.717, "failures": [], "structure_from_the_learned_potential": {"cubic_cell_side_angstrom": 11.051, "positions_angstrom": {"Al": [[10.138, 8.234, 0.331], [5.134, 2.357, 9.367], [1.801, 9.497, 8.89]], "Ca": [[4.481, 8.264, 6.551], [2.528, 2.031, 7.747], [3.29, 2.948, 4.155], [0.042, 5.946, 3.11], [10.406, 2.837, 10.724], [1.028, 7.073, 7.127], [8.492, 11.037, 2.119], [6.158, 0.825, 5.019], [5.244, 8.597, 2.961], [0.86, 10.545, 1.372], [9.354, 8.526, 4.927], [8.693, 5.314, 6.551], [6.905, 8.937, 10.124], [8.087, 3.184, 2.656]], "N": [[2.851, 8.116, 8.301], [9.181, 3.764, 8.5], [6.871, 2.631, 9.795], [9.802, 1.68, 3.773], [9.452, 1.402, 6.778], [7.528, 5.52, 2.163], [6.952, 4.97, 4.77], [4.12, 0.796, 3.516], [2.22, 6.303, 2.29]], "O": [[5.198, 3.033, 5.355], [8.241, 4.962, 10.65], [4.992, 5.567, 6.568], [9.651, 7.433, 7.183], [3.451, 8.062, 4.394], [7.058, 7.724, 3.956], [1.503, 10.877, 7.815], [8.531, 1.882, 0.767], [0.942, 5.668, 5.428], [0.238, 8.745, 8.667], [6.858, 4.973, 8.342], [1.663, 8.992, 5.931], [9.144, 8.195, 9.858], [2.019, 3.244, 5.973], [4.084, 2.585, 10.774], [1.57, 1.412, 3.466], [4.938, 10.532, 6.208], [2.435, 0.42, 5.594], [2.285, 10.259, 10.446], [0.462, 8.002, 3.926], [3.674, 4.001, 2.036], [6.97, 11.025, 10.917], [5.63, 2.234, 1.798], [4.669, 0.856, 8.522], [9.676, 6.792, 1.153], [2.969, 6.735, 10.742], [0.612, 3.688, 3.757], [1.97, 9.984, 3.443], [0.846, 8.065, 0.528], [4.513, 8.801, 10.312], [7.005, 0.555, 7.432], [9.83, 4.27, 1.59], [4.359, 10.981, 0.919], [9.172, 6.282, 4.354], [5.88, 9.314, 8.192], [8.894, 0.906, 9.382], [0.448, 2.479, 8.487], [4.94, 6.391, 2.265], [6.343, 10.847, 2.734], [10.92, 10.725, 5.483], [0.263, 1.862, 1.46], [9.905, 9.743, 1.143], [8.416, 10.752, 4.806], [10.471, 3.732, 6.223], [4.495, 3.712, 8.393], [5.612, 4.654, 0.474], [4.861, 6.43, 8.988], [4.045, 5.115, 4.263], [3.146, 8.749, 1.399], [8.971, 9.871, 7.781], [6.48, 7.359, 0.495]], "Si": [[2.225, 7.363, 1.009], [9.717, 8.542, 8.379], [6.165, 6.013, 1.225], [2.634, 0.309, 3.974], [4.728, 3.369, 0.942], [8.856, 5.431, 1.039], [5.111, 0.675, 2.176], [7.788, 4.019, 9.346], [1.278, 10.546, 6.266], [3.617, 9.765, 0.191], [5.565, 10.788, 7.675], [9.629, 0.724, 5.17], [3.763, 7.495, 9.534], [7.624, 6.197, 3.821], [5.388, 4.633, 5.217], [3.621, 5.544, 2.725], [8.582, 0.409, 7.856], [1.914, 8.542, 4.298], [0.798, 4.09, 5.405], [0.185, 2.205, 3.038], [10.188, 2.795, 7.595], [7.714, 1.322, 10.525], [5.24, 5.115, 8.12]]}}, "structure_relaxed_by_dft": {"cubic_cell_side_angstrom": 11.023, "positions_angstrom": {"Al": [[10.111, 8.234, 0.325], [5.126, 2.323, 9.357], [1.79, 9.461, 8.862]], "Ca": [[4.463, 8.216, 6.503], [2.541, 2.0, 7.717], [3.28, 2.918, 4.159], [0.023, 5.938, 3.086], [10.429, 2.84, 10.698], [1.016, 7.007, 7.157], [8.494, 11.005, 2.14], [6.157, 0.823, 5.004], [5.245, 8.574, 2.914], [0.882, 10.558, 1.344], [9.311, 8.502, 4.921], [8.65, 5.297, 6.529], [6.87, 8.904, 10.119], [8.077, 3.176, 2.636]], "N": [[2.85, 8.086, 8.268], [9.195, 3.786, 8.502], [6.869, 2.631, 9.775], [9.781, 1.695, 3.749], [9.433, 1.431, 6.76], [7.497, 5.501, 2.159], [6.897, 4.98, 4.771], [4.116, 0.788, 3.495], [2.19, 6.274, 2.274]], "O": [[5.171, 3.009, 5.37], [8.182, 5.007, 10.612], [4.941, 5.548, 6.566], [9.603, 7.397, 7.168], [3.422, 8.015, 4.371], [7.05, 7.72, 3.941], [1.48, 10.837, 7.792], [8.532, 1.872, 0.773], [0.977, 5.688, 5.396], [0.237, 8.691, 8.655], [6.846, 4.941, 8.287], [1.615, 8.934, 5.908], [9.097, 8.188, 9.837], [2.017, 3.235, 5.968], [4.067, 2.56, 10.756], [1.566, 1.404, 3.48], [4.941, 10.482, 6.178], [2.452, 0.388, 5.583], [2.281, 10.237, 10.407], [0.412, 7.999, 3.871], [3.647, 3.973, 2.048], [6.937, 11.005, 10.868], [5.63, 2.242, 1.796], [4.668, 0.822, 8.506], [9.622, 6.81, 1.16], [2.969, 6.699, 10.712], [0.631, 3.696, 3.744], [1.961, 9.943, 3.422], [0.841, 8.03, 0.493], [4.504, 8.776, 10.274], [7.0, 0.541, 7.414], [9.805, 4.279, 1.563], [4.359, 10.95, 0.911], [9.141, 6.244, 4.343], [5.893, 9.25, 8.159], [8.898, 0.905, 9.362], [0.479, 2.493, 8.459], [4.915, 6.352, 2.32], [6.349, 10.825, 2.722], [10.901, 10.724, 5.445], [0.301, 1.879, 1.452], [9.907, 9.754, 1.12], [8.39, 10.747, 4.796], [10.457, 3.763, 6.212], [4.484, 3.683, 8.39], [5.565, 4.668, 0.473], [4.871, 6.399, 8.989], [3.988, 5.078, 4.282], [3.14, 8.718, 1.387], [8.984, 9.855, 7.732], [6.408, 7.411, 0.601]], "Si": [[2.214, 7.336, 1.0], [9.686, 8.515, 8.356], [6.123, 6.01, 1.254], [2.636, 0.288, 3.958], [4.706, 3.366, 0.946], [8.815, 5.441, 1.03], [5.114, 0.676, 2.163], [7.78, 4.019, 9.324], [1.271, 10.5, 6.24], [3.612, 9.74, 0.182], [5.568, 10.732, 7.652], [9.61, 0.747, 5.152], [3.76, 7.468, 9.503], [7.59, 6.18, 3.814], [5.343, 4.615, 5.218], [3.578, 5.519, 2.745], [8.579, 0.416, 7.83], [1.879, 8.494, 4.271], [0.815, 4.108, 5.39], [0.202, 2.213, 3.032], [10.182, 2.811, 7.576], [7.714, 1.32, 10.497], [5.224, 5.087, 8.107]]}}, "run_times": ["melt and quench on the learned potential PET-MAD-S 1.6 (with VASP's single points, to correct its pressure), 6 runs (97 to 102 atoms): 7,084 to 9,636 s each on 4 vCPUs (AMD EPYC, Intel Xeon).", "r²SCAN+rVV10 relaxation in VASP, 6 runs (97 to 102 atoms): 235 to 1,463 s each on 16 vCPUs (AMD EPYC, Intel Xeon).", "r²SCAN response to a field in VASP, 4 runs (97 to 102 atoms): 692 to 1,970 s each on 16 vCPUs (AMD EPYC, Intel Xeon).", "r²SCAN+rVV10 force constants in VASP, 4 runs (97 to 102 atoms): 475 to 826 s each on 16 vCPUs (AMD EPYC, Intel Xeon).", "r²SCAN+rVV10 elastic constants in VASP, 6 runs (97 to 102 atoms): 687 to 1,558 s each on 16 vCPUs (AMD EPYC, Intel Xeon).", "HSE06 levels in VASP, 4 runs (97 to 102 atoms): 173 to 264 s each on 16 vCPUs (AMD EPYC, Intel Xeon).", "r²SCAN optical spectrum in VASP, 4 runs (97 to 102 atoms): 609 to 924 s each on 16 vCPUs (AMD EPYC, Intel Xeon)."]}